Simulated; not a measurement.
{"formula": "Cu2CoB2O6", "space_group": "P2_1/c", "property": "infrared spectrum", "method": {"name": "r²SCAN+U (U = 2.3 eV on Co), from the harmonic vibrations at Γ and the Born charges, with those charges from Berry phases, and with the electronic permittivity in HSE06", "program": "dft", "known_error": "In our tests of r²SCAN on 200 measured infrared and Raman lines of 41 crystals, half of the frequencies were within 1.6% and nine in ten within 7%, soft ones worst, but no intensity was compared with a measurement; none of those tests was on a magnet."}, "notes": ["In our tests HSE06's electronic permittivity was 5% below the measured one in MnO, and 7 to 25% below PBEsol+U's in four oxides.", "By symmetry, the optical modes are 33Ag + 33Bg, seen in Raman spectra alone; and 32Au + 31Bu, seen in infrared spectra alone.", "Only a few kinds of bond are examined in naming a mode's motion, so it may also stretch others.", "The lines are at their harmonic, transverse frequencies. Stability away from Γ wasn't calculated. Intensities are areas, averaged over directions and for a mole of the formula as it's written. A relative one has the largest as 100, and is null where symmetry forbids the line. Brackets give the direction of the field that is absorbed. Only the main shares of the kinetic energy are given.", "The remaining notes are on the crystal's structure and ground state.", "r²SCAN binds monovalent Cu in oxides too weakly against divalent Cu and the metal, by about 0.1 eV for each Cu atom in our test against measurement. So it makes Cu₂O unstable against CuO and Cu, though the real one is stable.", "r²SCAN+U can choose the wrong magnetic order, or give one to a crystal that really has none."], "caution": "Some of these results are doubtful; see the notes after them.", "values": {"infrared_active_lines": 63, "strongest_line_cm-1": 1139, "its_intensity_km_per_mol": 1650, "total_intensity_km_per_mol": 8103, "highest_polar_longitudinal_frequency_cm-1": 1564, "lines": [{"frequency_cm-1": 46, "symmetry": "Ag", "relative_intensity": null, "raman_active": true, "kinetic_energy": "Cu 45%, O 27%, Co 26%"}, {"frequency_cm-1": 52, "symmetry": "Au (∥ b)", "relative_intensity": 0, "raman_active": false, "kinetic_energy": "Cu 44%, O 34%, Co 17%"}, {"frequency_cm-1": 84, "symmetry": "Bg", "relative_intensity": null, "raman_active": true, "kinetic_energy": "Cu 42%, Co 32%, O 24%"}, {"frequency_cm-1": 88, "symmetry": "Bu (⊥ b)", "relative_intensity": 0, "raman_active": false, "kinetic_energy": "Cu 63%, O 31%"}, {"frequency_cm-1": 91, "symmetry": "Ag", "relative_intensity": null, "raman_active": true, "kinetic_energy": "Cu 44%, O 34%"}, {"frequency_cm-1": 91, "symmetry": "Bg", "relative_intensity": null, "raman_active": true, "kinetic_energy": "Cu 61%, O 28%"}, {"frequency_cm-1": 94, "symmetry": "Au (∥ b)", "relative_intensity": 0, "raman_active": false, "kinetic_energy": "Cu 74%, O 20%"}, {"frequency_cm-1": 98, "symmetry": "Au (∥ b)", "relative_intensity": 0, "raman_active": false, "kinetic_energy": "O 35%, Cu 33%, Co 26%"}, {"frequency_cm-1": 98, "symmetry": "Ag", "relative_intensity": null, "raman_active": true, "kinetic_energy": "Cu 56%, O 23%, Co 17%"}, {"frequency_cm-1": 105, "symmetry": "Au (∥ b)", "relative_intensity": 0, "raman_active": false, "kinetic_energy": "O 39%, Co 31%, Cu 25%"}, {"frequency_cm-1": 118, "symmetry": "Bg", "relative_intensity": null, "raman_active": true, "kinetic_energy": "Cu 42%, O 31%, Co 23%"}, {"frequency_cm-1": 120, "symmetry": "Bu (⊥ b)", "relative_intensity": 0, "raman_active": false, "kinetic_energy": "O 34%, Cu 32%, Co 32%"}, {"frequency_cm-1": 127, "symmetry": "Ag", "relative_intensity": null, "raman_active": true, "kinetic_energy": "Cu 55%, O 33%"}, {"frequency_cm-1": 136, "symmetry": "Bg", "relative_intensity": null, "raman_active": true, "kinetic_energy": "O 63%, Cu 21%"}, {"frequency_cm-1": 141, "symmetry": "Bu (⊥ b)", "relative_intensity": 2, "raman_active": false, "kinetic_energy": "O 45%, Cu 42%"}, {"frequency_cm-1": 143, "symmetry": "Au (∥ b)", "relative_intensity": 0, "raman_active": false, "kinetic_energy": "O 51%, Cu 31%"}, {"frequency_cm-1": 143, "symmetry": "Bg", "relative_intensity": null, "raman_active": true, "kinetic_energy": "Cu 42%, Co 33%, O 20%"}, {"frequency_cm-1": 144, "symmetry": "Ag", "relative_intensity": null, "raman_active": true, "kinetic_energy": "Co 36%, Cu 36%, O 25%"}, {"frequency_cm-1": 148, "symmetry": "Bu (⊥ b)", "relative_intensity": 1, "raman_active": false, "kinetic_energy": "O 56%, Co 21%, Cu 15%"}, {"frequency_cm-1": 149, "symmetry": "Ag", "relative_intensity": null, "raman_active": true, "kinetic_energy": "Cu 38%, Co 32%, O 24%"}, {"frequency_cm-1": 152, "symmetry": "Bu (⊥ b)", "relative_intensity": 1, "raman_active": false, "kinetic_energy": "Cu 52%, O 40%"}, {"frequency_cm-1": 158, "symmetry": "Au (∥ b)", "relative_intensity": 0, "raman_active": false, "kinetic_energy": "O 52%, Cu 29%, Co 18%"}, {"frequency_cm-1": 161, "symmetry": "Bg", "relative_intensity": null, "raman_active": true, "kinetic_energy": "O 58%, Cu 26%"}, {"frequency_cm-1": 162, "symmetry": "Ag", "relative_intensity": null, "raman_active": true, "kinetic_energy": "O 58%, Co 23%, Cu 17%"}, {"frequency_cm-1": 167, "symmetry": "Ag", "relative_intensity": null, "raman_active": true, "kinetic_energy": "O 57%, Cu 23%"}, {"frequency_cm-1": 169, "symmetry": "Bg", "relative_intensity": null, "raman_active": true, "kinetic_energy": "O 42%, Cu 34%, Co 20%"}, {"frequency_cm-1": 171, "symmetry": "Au (∥ b)", "relative_intensity": 0, "raman_active": false, "kinetic_energy": "O 68%, Co 23%"}, {"frequency_cm-1": 174, "symmetry": "Bu (⊥ b)", "relative_intensity": 1, "raman_active": false, "kinetic_energy": "Co 50%, Cu 24%, O 23%"}, {"frequency_cm-1": 176, "symmetry": "Bg", "relative_intensity": null, "raman_active": true, "kinetic_energy": "O 40%, Co 29%, Cu 29%"}, {"frequency_cm-1": 178, "symmetry": "Ag", "relative_intensity": null, "raman_active": true, "kinetic_energy": "O 81%"}, {"frequency_cm-1": 184, "symmetry": "Bg", "relative_intensity": null, "raman_active": true, "kinetic_energy": "O 78%"}, {"frequency_cm-1": 185, "symmetry": "Bu (⊥ b)", "relative_intensity": 4, "raman_active": false, "kinetic_energy": "O 53%, Co 33%"}, {"frequency_cm-1": 190, "symmetry": "Au (∥ b)", "relative_intensity": 0, "raman_active": false, "kinetic_energy": "O 51%, Cu 33%"}, {"frequency_cm-1": 192, "symmetry": "Ag", "relative_intensity": null, "raman_active": true, "kinetic_energy": "O 51%, Cu 25%, Co 19%"}, {"frequency_cm-1": 194, "symmetry": "Bg", "relative_intensity": null, "raman_active": true, "kinetic_energy": "Co 35%, O 31%, Cu 28%"}, {"frequency_cm-1": 194, "symmetry": "Au (∥ b)", "relative_intensity": 0, "raman_active": false, "kinetic_energy": "O 53%, Cu 26%"}, {"frequency_cm-1": 194, "symmetry": "Bu (⊥ b)", "relative_intensity": 2, "raman_active": false, "kinetic_energy": "O 57%, Cu 39%"}, {"frequency_cm-1": 199, "symmetry": "Ag", "relative_intensity": null, "raman_active": true, "kinetic_energy": "O 56%, Co 21%, Cu 17%"}, {"frequency_cm-1": 199, "symmetry": "Bu (⊥ b)", "relative_intensity": 0, "raman_active": false, "kinetic_energy": "O 43%, Cu 41%"}, {"frequency_cm-1": 202, "symmetry": "Au (∥ b)", "relative_intensity": 0, "raman_active": false, "kinetic_energy": "O 43%, Cu 38%"}, {"frequency_cm-1": 204, "symmetry": "Bg", "relative_intensity": null, "raman_active": true, "kinetic_energy": "Cu 54%, O 39%"}, {"frequency_cm-1": 216, "symmetry": "Bu (⊥ b)", "relative_intensity": 3, "raman_active": false, "kinetic_energy": "O 44%, Cu 30%, Co 22%"}, {"frequency_cm-1": 218, "symmetry": "Ag", "relative_intensity": null, "raman_active": true, "kinetic_energy": "O 84%"}, {"frequency_cm-1": 227, "symmetry": "Bu (⊥ b)", "relative_intensity": 0, "raman_active": false, "kinetic_energy": "O 79%, Cu 16%"}, {"frequency_cm-1": 227, "symmetry": "Bg", "relative_intensity": null, "raman_active": true, "kinetic_energy": "O 75%, Cu 15%"}, {"frequency_cm-1": 238, "symmetry": "Au (∥ b)", "relative_intensity": 0, "raman_active": false, "kinetic_energy": "O 82%"}, {"frequency_cm-1": 243, "symmetry": "Au (∥ b)", "relative_intensity": 0, "raman_active": false, "kinetic_energy": "Co 41%, Cu 35%, O 22%"}, {"frequency_cm-1": 243, "symmetry": "Bg", "relative_intensity": null, "raman_active": true, "kinetic_energy": "Co 38%, Cu 37%, O 23%"}, {"frequency_cm-1": 248, "symmetry": "Au (∥ b)", "relative_intensity": 0, "raman_active": false, "kinetic_energy": "Co 41%, Cu 37%, O 18%"}, {"frequency_cm-1": 253, "symmetry": "Ag", "relative_intensity": null, "raman_active": true, "kinetic_energy": "Cu 66%, Co 19%"}, {"frequency_cm-1": 255, "symmetry": "Bg", "relative_intensity": null, "raman_active": true, "kinetic_energy": "Cu 51%, O 28%, Co 16%"}, {"frequency_cm-1": 260, "symmetry": "Bu (⊥ b)", "relative_intensity": 4, "raman_active": false, "kinetic_energy": "Co 40%, Cu 28%, O 27%"}, {"frequency_cm-1": 269, "symmetry": "Ag", "relative_intensity": null, "raman_active": true, "kinetic_energy": "Cu 42%, Co 37%, O 19%"}, {"frequency_cm-1": 280, "symmetry": "Bg", "relative_intensity": null, "raman_active": true, "kinetic_energy": "O 65%, B 19%", "motion": "shifts B₂O₅ groups"}, {"frequency_cm-1": 296, "symmetry": "Bu (⊥ b)", "relative_intensity": 0, "raman_active": false, "kinetic_energy": "O 59%, Cu 24%"}, {"frequency_cm-1": 306, "symmetry": "Ag", "relative_intensity": null, "raman_active": true, "kinetic_energy": "O 51%, Cu 29%, B 15%"}, {"frequency_cm-1": 311, "symmetry": "Au (∥ b)", "relative_intensity": 0, "raman_active": false, "kinetic_energy": "Cu 51%, O 39%"}, {"frequency_cm-1": 326, "symmetry": "Au (∥ b)", "relative_intensity": 11, "raman_active": false, "kinetic_energy": "O 66%"}, {"frequency_cm-1": 334, "symmetry": "Bu (⊥ b)", "relative_intensity": 6, "raman_active": false, "kinetic_energy": "O 57%, Cu 28%", "motion": "stretches Cu–O"}, {"frequency_cm-1": 350, "symmetry": "Ag", "relative_intensity": null, "raman_active": true, "kinetic_energy": "O 69%", "motion": "shifts B₂O₅ groups"}, {"frequency_cm-1": 351, "symmetry": "Bg", "relative_intensity": null, "raman_active": true, "kinetic_energy": "O 74%, Cu 18%", "motion": "turns B₂O₅ groups"}, {"frequency_cm-1": 368, "symmetry": "Ag", "relative_intensity": null, "raman_active": true, "kinetic_energy": "O 68%, Cu 23%", "motion": "stretches Cu–O"}, {"frequency_cm-1": 369, "symmetry": "Bg", "relative_intensity": null, "raman_active": true, "kinetic_energy": "O 59%, Cu 29%", "motion": "stretches Cu–O"}, {"frequency_cm-1": 380, "symmetry": "Au (∥ b)", "relative_intensity": 12, "raman_active": false, "kinetic_energy": "O 73%, Cu 16%", "motion": "stretches Cu–O"}, {"frequency_cm-1": 388, "symmetry": "Ag", "relative_intensity": null, "raman_active": true, "kinetic_energy": "O 87%", "motion": "bends B₂O₅ groups"}, {"frequency_cm-1": 389, "symmetry": "Bg", "relative_intensity": null, "raman_active": true, "kinetic_energy": "O 85%"}, {"frequency_cm-1": 392, "symmetry": "Bu (⊥ b)", "relative_intensity": 10, "raman_active": false, "kinetic_energy": "O 87%"}, {"frequency_cm-1": 394, "symmetry": "Au (∥ b)", "relative_intensity": 4, "raman_active": false, "kinetic_energy": "O 83%"}, {"frequency_cm-1": 398, "symmetry": "Bu (⊥ b)", "relative_intensity": 1, "raman_active": false, "kinetic_energy": "O 70%, Cu 16%", "motion": "stretches Cu–O"}, {"frequency_cm-1": 398, "symmetry": "Ag", "relative_intensity": null, "raman_active": true, "kinetic_energy": "O 78%"}, {"frequency_cm-1": 405, "symmetry": "Au (∥ b)", "relative_intensity": 0, "raman_active": false, "kinetic_energy": "O 77%", "motion": "stretches Cu–O"}, {"frequency_cm-1": 406, "symmetry": "Bu (⊥ b)", "relative_intensity": 13, "raman_active": false, "kinetic_energy": "O 74%, Cu 16%", "motion": "stretches Cu–O"}, {"frequency_cm-1": 408, "symmetry": "Bg", "relative_intensity": null, "raman_active": true, "kinetic_energy": "O 77%", "motion": "bends B₂O₅ groups"}, {"frequency_cm-1": 485, "symmetry": "Bu (⊥ b)", "relative_intensity": 5, "raman_active": false, "kinetic_energy": "O 82%", "motion": "stretches Cu–O"}, {"frequency_cm-1": 489, "symmetry": "Ag", "relative_intensity": null, "raman_active": true, "kinetic_energy": "O 82%", "motion": "stretches Cu–O"}, {"frequency_cm-1": 493, "symmetry": "Au (∥ b)", "relative_intensity": 4, "raman_active": false, "kinetic_energy": "O 89%", "motion": "stretches Cu–O"}, {"frequency_cm-1": 501, "symmetry": "Bg", "relative_intensity": null, "raman_active": true, "kinetic_energy": "O 83%", "motion": "stretches Cu–O"}, {"frequency_cm-1": 517, "symmetry": "Bu (⊥ b)", "relative_intensity": 1, "raman_active": false, "kinetic_energy": "O 89%", "motion": "bends B₂O₅ groups"}, {"frequency_cm-1": 522, "symmetry": "Ag", "relative_intensity": null, "raman_active": true, "kinetic_energy": "O 86%", "motion": "bends B₂O₅ groups"}, {"frequency_cm-1": 534, "symmetry": "Bg", "relative_intensity": null, "raman_active": true, "kinetic_energy": "O 83%", "motion": "bends B₂O₅ groups"}, {"frequency_cm-1": 535, "symmetry": "Ag", "relative_intensity": null, "raman_active": true, "kinetic_energy": "O 85%", "motion": "bends B₂O₅ groups"}, {"frequency_cm-1": 536, "symmetry": "Au (∥ b)", "relative_intensity": 1, "raman_active": false, "kinetic_energy": "O 86%", "motion": "bends B₂O₅ groups"}, {"frequency_cm-1": 549, "symmetry": "Au (∥ b)", "relative_intensity": 0, "raman_active": false, "kinetic_energy": "O 80%", "motion": "bends B₂O₅ groups"}, {"frequency_cm-1": 551, "symmetry": "Bu (⊥ b)", "relative_intensity": 0, "raman_active": false, "kinetic_energy": "O 81%", "motion": "bends B₂O₅ groups"}, {"frequency_cm-1": 552, "symmetry": "Bg", "relative_intensity": null, "raman_active": true, "kinetic_energy": "O 85%", "motion": "bends B₂O₅ groups"}, {"frequency_cm-1": 614, "symmetry": "Au (∥ b)", "relative_intensity": 4, "raman_active": false, "kinetic_energy": "O 85%", "motion": "stretches Cu–O"}, {"frequency_cm-1": 623, "symmetry": "Ag", "relative_intensity": null, "raman_active": true, "kinetic_energy": "O 89%", "motion": "stretches Cu–O"}, {"frequency_cm-1": 624, "symmetry": "Bu (⊥ b)", "relative_intensity": 5, "raman_active": false, "kinetic_energy": "O 85%", "motion": "stretches Cu–O"}, {"frequency_cm-1": 637, "symmetry": "Bg", "relative_intensity": null, "raman_active": true, "kinetic_energy": "O 73%, B 17%", "motion": "stretches Cu–O"}, {"frequency_cm-1": 639, "symmetry": "Bu (⊥ b)", "relative_intensity": 12, "raman_active": false, "kinetic_energy": "B 78%, O 21%", "motion": "bends B₂O₅ groups"}, {"frequency_cm-1": 639, "symmetry": "Au (∥ b)", "relative_intensity": 0, "raman_active": false, "kinetic_energy": "B 79%, O 21%", "motion": "bends B₂O₅ groups"}, {"frequency_cm-1": 639, "symmetry": "Ag", "relative_intensity": null, "raman_active": true, "kinetic_energy": "B 79%, O 20%", "motion": "bends B₂O₅ groups"}, {"frequency_cm-1": 640, "symmetry": "Bg", "relative_intensity": null, "raman_active": true, "kinetic_energy": "B 66%, O 32%", "motion": "bends B₂O₅ groups"}, {"frequency_cm-1": 649, "symmetry": "Bu (⊥ b)", "relative_intensity": 10, "raman_active": false, "kinetic_energy": "B 75%, O 24%", "motion": "bends B₂O₅ groups"}, {"frequency_cm-1": 649, "symmetry": "Bg", "relative_intensity": null, "raman_active": true, "kinetic_energy": "B 73%, O 26%", "motion": "bends B₂O₅ groups"}, {"frequency_cm-1": 650, "symmetry": "Au (∥ b)", "relative_intensity": 0, "raman_active": false, "kinetic_energy": "B 80%, O 19%", "motion": "bends B₂O₅ groups"}, {"frequency_cm-1": 650, "symmetry": "Ag", "relative_intensity": null, "raman_active": true, "kinetic_energy": "B 77%, O 23%", "motion": "bends B₂O₅ groups"}, {"frequency_cm-1": 653, "symmetry": "Bu (⊥ b)", "relative_intensity": 4, "raman_active": false, "kinetic_energy": "O 80%, B 17%", "motion": "bends B₂O₅ groups"}, {"frequency_cm-1": 654, "symmetry": "Au (∥ b)", "relative_intensity": 8, "raman_active": false, "kinetic_energy": "O 83%", "motion": "bends B₂O₅ groups"}, {"frequency_cm-1": 664, "symmetry": "Bg", "relative_intensity": null, "raman_active": true, "kinetic_energy": "O 75%, B 21%", "motion": "bends B₂O₅ groups"}, {"frequency_cm-1": 667, "symmetry": "Ag", "relative_intensity": null, "raman_active": true, "kinetic_energy": "O 79%, B 18%", "motion": "bends B₂O₅ groups"}, {"frequency_cm-1": 704, "symmetry": "Bg", "relative_intensity": null, "raman_active": true, "kinetic_energy": "O 89%", "motion": "bends B₂O₅ groups"}, {"frequency_cm-1": 709, "symmetry": "Au (∥ b)", "relative_intensity": 0, "raman_active": false, "kinetic_energy": "O 89%", "motion": "bends B₂O₅ groups"}, {"frequency_cm-1": 710, "symmetry": "Ag", "relative_intensity": null, "raman_active": true, "kinetic_energy": "O 89%", "motion": "bends B₂O₅ groups"}, {"frequency_cm-1": 715, "symmetry": "Bu (⊥ b)", "relative_intensity": 0, "raman_active": false, "kinetic_energy": "O 89%", "motion": "bends B₂O₅ groups"}, {"frequency_cm-1": 835, "symmetry": "Au (∥ b)", "relative_intensity": 3, "raman_active": false, "kinetic_energy": "O 82%, B 17%", "motion": "stretches B–O symmetrically"}, {"frequency_cm-1": 840, "symmetry": "Bu (⊥ b)", "relative_intensity": 0, "raman_active": false, "kinetic_energy": "O 82%, B 18%", "motion": "stretches B–O symmetrically"}, {"frequency_cm-1": 850, "symmetry": "Bg", "relative_intensity": null, "raman_active": true, "kinetic_energy": "O 83%, B 17%", "motion": "stretches B–O symmetrically"}, {"frequency_cm-1": 851, "symmetry": "Ag", "relative_intensity": null, "raman_active": true, "kinetic_energy": "O 81%, B 18%", "motion": "stretches B–O symmetrically"}, {"frequency_cm-1": 1025, "symmetry": "Bu (⊥ b)", "relative_intensity": 7, "raman_active": false, "kinetic_energy": "O 95%", "motion": "stretches B–O"}, {"frequency_cm-1": 1031, "symmetry": "Au (∥ b)", "relative_intensity": 0, "raman_active": false, "kinetic_energy": "O 97%", "motion": "stretches B–O"}, {"frequency_cm-1": 1035, "symmetry": "Ag", "relative_intensity": null, "raman_active": true, "kinetic_energy": "O 96%", "motion": "stretches B–O"}, {"frequency_cm-1": 1041, "symmetry": "Bg", "relative_intensity": null, "raman_active": true, "kinetic_energy": "O 98%", "motion": "stretches B–O"}, {"frequency_cm-1": 1139, "symmetry": "Bu (⊥ b)", "relative_intensity": 100, "raman_active": false, "kinetic_energy": "B 56%, O 44%", "motion": "stretches B–O antisymmetrically"}, {"frequency_cm-1": 1149, "symmetry": "Ag", "relative_intensity": null, "raman_active": true, "kinetic_energy": "B 57%, O 43%", "motion": "stretches B–O"}, {"frequency_cm-1": 1153, "symmetry": "Au (∥ b)", "relative_intensity": 2, "raman_active": false, "kinetic_energy": "B 56%, O 44%", "motion": "stretches B–O"}, {"frequency_cm-1": 1169, "symmetry": "Bg", "relative_intensity": null, "raman_active": true, "kinetic_energy": "B 57%, O 42%", "motion": "stretches B–O"}, {"frequency_cm-1": 1262, "symmetry": "Bu (⊥ b)", "relative_intensity": 11, "raman_active": false, "kinetic_energy": "B 67%, O 33%", "motion": "stretches B–O symmetrically"}, {"frequency_cm-1": 1265, "symmetry": "Ag", "relative_intensity": null, "raman_active": true, "kinetic_energy": "B 66%, O 34%", "motion": "stretches B–O"}, {"frequency_cm-1": 1269, "symmetry": "Au (∥ b)", "relative_intensity": 12, "raman_active": false, "kinetic_energy": "B 67%, O 33%", "motion": "stretches B–O"}, {"frequency_cm-1": 1276, "symmetry": "Bg", "relative_intensity": null, "raman_active": true, "kinetic_energy": "B 67%, O 33%", "motion": "stretches B–O"}, {"frequency_cm-1": 1380, "symmetry": "Bu (⊥ b)", "relative_intensity": 8, "raman_active": false, "kinetic_energy": "B 74%, O 26%", "motion": "stretches B–O antisymmetrically"}, {"frequency_cm-1": 1387, "symmetry": "Au (∥ b)", "relative_intensity": 99, "raman_active": false, "kinetic_energy": "B 75%, O 25%", "motion": "stretches B–O antisymmetrically"}, {"frequency_cm-1": 1389, "symmetry": "Ag", "relative_intensity": null, "raman_active": true, "kinetic_energy": "B 73%, O 27%", "motion": "stretches B–O antisymmetrically"}, {"frequency_cm-1": 1422, "symmetry": "Bg", "relative_intensity": null, "raman_active": true, "kinetic_energy": "B 72%, O 28%", "motion": "stretches B–O antisymmetrically"}, {"frequency_cm-1": 1469, "symmetry": "Ag", "relative_intensity": null, "raman_active": true, "kinetic_energy": "B 74%, O 26%", "motion": "stretches B–O antisymmetrically"}, {"frequency_cm-1": 1469, "symmetry": "Au (∥ b)", "relative_intensity": 84, "raman_active": false, "kinetic_energy": "B 73%, O 27%", "motion": "stretches B–O antisymmetrically"}, {"frequency_cm-1": 1474, "symmetry": "Bg", "relative_intensity": null, "raman_active": true, "kinetic_energy": "B 74%, O 26%", "motion": "stretches B–O antisymmetrically"}, {"frequency_cm-1": 1538, "symmetry": "Bu (⊥ b)", "relative_intensity": 28, "raman_active": false, "kinetic_energy": "B 73%, O 27%", "motion": "stretches B–O antisymmetrically"}]}, "structure": {"cell": {"a": 3.243, "b": 14.854, "c": 9.137, "beta": 93.91}, "sites": [["Cu", "4e", 0.1647, 0.2414, 0.1227], ["Cu", "4e", 0.1836, 0.0438, 0.6382], ["Co", "4e", 0.3213, 0.6365, 0.6257], ["B", "4e", 0.3093, 0.652, 0.0957], ["B", "4e", 0.3681, 0.0806, 0.1638], ["O", "4e", 0.1597, 0.1559, 0.7388], ["O", "4e", 0.1917, 0.117, 0.0374], ["O", "4e", 0.1737, 0.5727, 0.0376], ["O", "4e", 0.2657, 0.7329, 0.0292], ["O", "4e", 0.4258, 0.5054, 0.7008], ["O", "4e", 0.489, 0.1522, 0.2627]], "relaxed_in": "r²SCAN+U (U = 2.3 eV on Co)", "starting_structure": "a measured one from the Crystallography Open Database"}, "ground_state": {"method": "r²SCAN+U", "program": "dft", "energy_above_hull_meV_per_atom": 47, "magnetic_order": "antiferromagnetic"}, "notes_on_the_results": {"notes": ["The second strongest line, at 1387 cm⁻¹, is 99% as strong as the strongest, so a small error could make them change places.", "The Born charges, as means over directions and each element's atoms, are 1.81 for Cu, 2.21 for Co, 2.31 for B and −1.74 for O. A line's dipole needn't follow from the mean Born charges, since their principal values run from 1.32 to 2.34 for Cu, from 1.51 to 2.87 for Co, from 0.87 to 4.11 for B and from −3.18 to −0.79 for O.", "The remaining notes are on the crystal's structure and ground state.", "The crystal has moments on Cu, which has no U, and in our tests on such compounds the gap in r²SCAN+U was typically a third of HSE06's."]}, "run_times": {"this_property": ["r²SCAN+U finite-difference Γ-point phonons with their ground state (44 atoms, 60 k-points, spin-polarised): 3.9 h on 16 vCPUs (Intel Xeon).", "r²SCAN+U single point with Berry-phase polarisation, 67 runs (44 atoms, 144 k-points, spin-polarised): 2.7 to 7.7 min each on 16 vCPUs, summing to 5.4 h.", "HSE06 single point (44 atoms, 20 k-points, spin-polarised): 44 min on 16 vCPUs (Intel Xeon).", "HSE06 DFPT permittivity and Born charges with their ground state (44 atoms, 20 k-points, further k-points of its own for the field's response, spin-polarised): 24 min on 32 vCPUs (Intel Xeon).", "Together these used 175 vCPU-hours."]}}